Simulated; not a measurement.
{"formula": "MnFe14Ga", "space_group": "Cmmm", "property": "magnetic moments under pressure", "method": {"name": "r²SCAN, from cells of slightly less and more volume with the shape and atoms relaxed, at 0 K", "program": "dft", "known_error": "In our tests of r²SCAN on three strongly magnetic metals, the net moment's fall with pressure was within 12% of the measured one in two of them, but three times too small in YFe₂, and in 29 crystals whose d ln m/d ln V was 1 or more, another meta-GGA found no magnetic order in half, and typically differed by a factor of two in the rest."}, "notes": ["The remaining notes are on the crystal's structure and ground state.", "r²SCAN puts the magnetic metals Cr, Fe and Co too low in energy beside many of their compounds, so one that has been made can seem unstable, most of all where that element is among its competing phases.", "r²SCAN can give a metal moments that are too large, or that the real one lacks, and can choose the wrong order."], "structure": {"cell": {"a": 5.783, "b": 8.156, "c": 8.11}, "sites": [["Mn", "2a", 0, 0, 0], ["Fe", "2c", 0.5, 0, 0.5], ["Fe", "2d", 0, 0, 0.5], ["Fe", "4e", 0.25, 0.25, 0], ["Fe", "4f", 0.25, 0.25, 0.5], ["Fe", "8n", 0, 0.2484, 0.2476], ["Fe", "8o", 0.2501, 0, 0.2579], ["Ga", "2b", 0.5, 0, 0]], "relaxed_in": "r²SCAN", "starting_structure": "a calculated one from the Alexandria database"}, "values": {"log_moment_slope_with_log_volume": 0.71, "hydrostatic_bulk_modulus_GPa": 152}, "ground_state": {"method": "r²SCAN", "program": "dft", "energy_above_hull_meV_per_atom": 37, "magnetic_order": "ferromagnetic"}, "notes_on_the_results": {"notes": ["With 2% less and more volume (steps of 0.02 in ln V), and the shape and atoms relaxed, in the same magnetic order, the pressure changes by +3.34 and −2.73 GPa, which is a bulk modulus of 152 GPa. Each 1% of volume changes a by 0.37%, b by 0.36% and c by 0.27%.", "The integral of the spin density's size, which is 2.77 μB per atom, changes by −1.27% when squeezed and by +1.56% when stretched, so d ln m/d ln V is 0.71. The net moment changes by −0.442 and +0.600 μB per formula unit."]}, "run_times": {"this_property": ["r²SCAN relaxation in a fixed cell, 8 runs (16 atoms, 500 k-points, spin-polarised): from 47 s (2 steps) to 77 s (4 steps) on 16 vCPUs (AMD EPYC), summing to 8.0 min."]}}